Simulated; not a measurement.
{"formula": "HoPd2Ge2", "space_group": "I4/mmm", "property": "optical response and colour of a metal", "method": {"name": "r²SCAN", "program": "our DFT code", "known_error": "In our tests on 21 metals, its reflectance near 633 nm missed the measured one by 4 percentage points in the median, but by 19 to 28 in copper, TiN and AuAl₂, and in an earlier test by 38 in VN."}, "notes": ["The spectrum is that of independent particles, without local fields or spin–orbit coupling. The free electrons' damping isn't calculated, but taken as 0.1 eV. The transitions between bands are smeared by 0.1 eV, and their lifetimes, which would smooth peaks and dips, are left out.", "A reflectance is a flat surface's at normal incidence, and the colour is that of its mirror reflection in daylight. They and ε are means over polarisations. The film is free-standing and has that mean ε, and the sunlight is AM1.5G. The sphere is far smaller than the wavelength, and a value for a range is a mean over photon energy.", "The 4f electrons of Ho are held in the core, so every transition from or to them is missing.", "The lowest plasmon is taken as the first energy at which ε₁ rises through zero with an ε₂ under 2, or under 5 if that zero is sharp. The strongest peak of energy loss can lie far higher. Over 8 eV ε₁ often grazes zero, so the plasmon can be many eV wide, and another zero could have counted. Its energy hasn't been tested against measurement.", "The remaining notes are on the crystal's structure and ground state.", "Ho is calculated as trivalent, with its 4f electrons held in the core, so their moment and levels are left out. Its PAW file is pslibrary's, regenerated with an added f projector that was set by agreement with VASP."], "structure": {"cell": {"a": 4.211, "c": 10.149}, "sites": [["Ho", "2a", 0, 0, 0], ["Pd", "4d", 0, 0.5, 0.25], ["Ge", "4e", 0, 0, 0.3816]], "relaxed_in": "r²SCAN", "starting_structure": "a measured one from the Crystallography Open Database"}, "values": {"unscreened_plasma_energy_of_free_electrons_eV": 5.53, "least_unscreened_plasma_energy_over_polarisations_eV": 4.64, "polarisation_of_plasmon_and_onset": "along c", "lowest_plasmon_eV": 14.98, "interband_onset_eV": null, "reflectance_percent": {"450 nm": 40, "550 nm": 45, "633 nm": 56, "650 nm": 56}, "permittivity_at_633_nm": {"ε1": -4.3, "ε2": 11}, "interband_ε2": {"0.5 eV": 35, "0.75 eV": 34, "1 eV": 25, "1.25 eV": 19, "1.5 eV": 14, "2 eV": 9.7, "3 eV": 9.1, "5 eV": 8.1}, "plasmonic_quality_−ε1/ε2_at_633_nm": 0.41, "colour_CIELAB": {"L*": 74, "a*": 7, "b*": 8, "C*": 11}, "sunlight_absorbed_by_an_opaque_piece_percent": 41, "daylight_through_a_10_nm_film_percent": 45, "width_of_hyperbolic_range_eV": 0.0, "absorption_of_a_small_sphere_in_water_um2_per_um3": {"400 to 700 nm": 24, "700 to 1350 nm": 6.4}, "mean_interband_ε2_from_800_to_2500_nm": 25}, "ground_state": {"method": "r²SCAN", "program": "our DFT code", "energy_above_hull_meV_per_atom": 0, "magnetic_order_without_4f_moments": "none"}, "notes_on_the_results": {"notes": ["The free electrons' plasma energy is 5.53 eV (4.6 across c and 7.0 along c). The plasmon is given for light polarised along c, where the crystal conducts best. That polarisation's ε₁ first rises through zero at 3.08 eV, but with an ε₂ of 6.1 that is too damped to count as a plasmon. The lowest zero that is sharp, or has little loss, is the plasmon at 14.98 eV.", "Up to 8 eV, the mean ε₂ of the transitions between bands has a local peak of 10 at 4.0 eV. For light polarised along c, the ε₂ of the transitions between bands is already over 1 at 0.3 eV, the lowest energy that is looked at, so no onset is given. A clear window, in which it stays under 1 just above the plasmon, is looked for only where the plasmon lies under 5 eV.", "At 633 nm, by axis, ε is −1.3 + 12i across c and −10 + 7.7i along c. Depending on the polarisation, it reflects 47% across c and 72% along c, a contrast of 24 points by the unrounded values.", "The absorption of a small sphere of it in water has no strong, clear peak between 0.5 and 5 eV, but rises to 49 μm² per μm³ by 5 eV. The sphere's plasmon needs ε₁ near −3.5 and a small ε₂.", "From 2.17 eV to 3.08 eV, ε₁ is negative for one polarisation and positive for another, and that is the widest of several such stretches. But to count as hyperbolic it has to be larger in size than ε₂ in both, and no such range is 0.05 eV wide. Within that stretch it comes nearest at 2.52 eV, where ε is 4.1 + 9.7i across c and −2.9 + 6.1i along c."]}, "run_times": {"this_property": ["Our DFT code, r²SCAN single point with independent-particle optics (5 atoms, 600 k-points, 42 empty bands): 3.0 min on 4 vCPUs (AMD EPYC)."]}}